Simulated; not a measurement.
{"formula": "TaAl3", "space_group": "Pmmn", "property": "electric field gradients and quadrupole couplings", "method": {"name": "r²SCAN", "program": "dft", "known_error": "In our tests on 74 crystals, 83 quadrupole couplings of various elements lay typically 10% from the measured ones, and within 25% four times in five, though small ones can be far off."}, "notes": ["The gradients are for atoms at rest. Vzz is the tensor's principal value of largest size. A coupling is the size of eQVzz/h, for the isotope's tabulated quadrupole moment Q (Stone, IAEA, INDC(NDS)-0833, 2021). A site's number counts its element's sites in the structure's order.", "Spin–orbit coupling is left out, which can move the gradients at and beside Ta. In our tests it moved some heavy elements' by next to nothing, and Bi's in Bi₂Se₃ by over half."], "caution": "Some of these results are doubtful; see the notes after them.", "structure": {"origin_choice": 2, "cell": {"a": 5.399, "b": 13.81, "c": 5.044}, "sites": [["Ta", "2a", 0.25, 0.25, 0.0806], ["Ta", "4e", 0.25, 0.5819, 0.6444], ["Al", "2b", 0.25, 0.75, 0.9395], ["Al", "4e", 0.25, 0.0831, 0.36], ["Al", "4f", 0.0006, 0.25, 0.5649], ["Al", "8g", 0.0009, 0.583, 0.1438]], "relaxed_in": "r²SCAN", "starting_structure": "a calculated one from the Alexandria database"}, "values": {"sites": {"Ta1": {"Vzz_1e21_V_per_m2": -11.5, "asymmetry": 0.35, "isotope": "181Ta", "quadrupole_coupling_size_MHz": 879, "highest_NQR_line_MHz": 186}, "Ta2": {"Vzz_1e21_V_per_m2": -20.6, "asymmetry": 0.03, "isotope": "181Ta", "quadrupole_coupling_size_MHz": 1579, "highest_NQR_line_MHz": 338}, "Al1": {"Vzz_1e21_V_per_m2": 2.8, "asymmetry": 0.66, "Vzz_axis": "along c", "isotope": "27Al", "quadrupole_coupling_size_MHz": 9.92, "highest_NQR_line_MHz": 2.77}, "Al2": {"Vzz_1e21_V_per_m2": 4.16, "asymmetry": 0.01, "Vzz_axis": "at 89° to its shortest bond (to Ta)", "isotope": "27Al", "quadrupole_coupling_size_MHz": 14.7, "highest_NQR_line_MHz": 4.42}, "Al3": {"Vzz_1e21_V_per_m2": 0.63, "asymmetry": 0.99, "isotope": "27Al", "quadrupole_coupling_size_MHz": 2.23, "highest_NQR_line_MHz": 0.592}, "Al4": {"Vzz_1e21_V_per_m2": -1.13, "asymmetry": 0.44, "Vzz_axis": "at 84° to its shortest bond (to Al)", "isotope": "27Al", "quadrupole_coupling_size_MHz": 4.02, "highest_NQR_line_MHz": 1.16}}}, "ground_state": {"method": "r²SCAN", "program": "dft", "energy_above_hull_meV_per_atom": 34, "magnetic_order": "none"}, "notes_on_the_results": {"notes": ["By Löwdin's projections, Al1's p orbital along the axis of Vzz holds 0.59 electrons, and the two across it 0.74 each on average; Al2's p orbital along the axis of Vzz holds 0.54 electrons, and the two across it 0.76 each on average; Al4's p orbital along the axis of Vzz holds 0.80 electrons, and the two across it 0.71 each on average. These counts move charge from anions to cations, so they compare only between sites with like neighbours, and to about 0.03 electron. In our tests such counts followed large changes of a gradient, but not always those of about 10%.", "At Ta1 and Ta2, a coarser mesh of k-points may change the gradient by up to a quarter, or by 0.04 × 10²¹ V/m² where it is small.", "Where the asymmetry is near 1, Vzz's sign and axis say little.", "The remaining notes are on the crystal's structure and ground state.", "The crystal lies 34 meV per atom above another structure of this formula, a measured one (COD 4312726) in space group I4/mmm.", "The ground state's bands, in r²SCAN, touch or overlap only slightly, and that functional can close a real gap."]}, "run_times": {"this_property": ["r²SCAN single point with electric field gradients, 2 runs (24 atoms): 9 s (240 k-points) and 12 s (528 k-points) on 16 vCPUs (AMD EPYC).", "r²SCAN single point (24 atoms, 240 k-points): 11 s on 16 vCPUs (AMD EPYC).", "Together these used 8.5 vCPU-minutes."]}}